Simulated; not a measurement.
{"step": "SiH3N(C(CH3)(NCH(CH3)2))(CH(CH3)2)* → SiH2N(C(CH3)(NCH(CH3)2))(CH(CH3)2)* + H*", "face": "NiSi(111)", "about": "Part of a network of reactions for the thermal atomic layer deposition of NiSi on itself. The slab was cut from the crystal at rev-vdW-DF2's lattice (a = 5.156, b = 3.364, c = 5.600 Å), and is 8.2 Å thick, with its lowest 57% of atoms held and Ni and Si outermost. In rev-vdW-DF2 it had the lowest surface energy, by only 1 to 3%, of 39 endings of 9 low-index faces that aren't polar, each in its smallest cell, at chemical potentials midway between those of the film's equilibria with its two neighbouring solids. In rev-vdW-DF2's tests of this slab with Cl, CO and an adatom, a finer k-mesh than the energies' moved an energy of adsorption by up to 0.01 eV (0.8%), a wider cell (where the site was the same) by 0.009 eV (0.7%), and more held layers by 0.03 eV (2.3%), where the percentages are of those energies' mean size.", "method": "Plane-wave PAW DFT in our DFT code. rev-vdW-DF2 made the structures and vibrations, from starts that learned potentials proposed, and r²SCAN+rVV10, optB88-vdW and RPBE are single points on those structures. optB88-vdW is close kin to rev-vdW-DF2, so their agreement shows little, and RPBE has no dispersion, so it binds large fragments too weakly. A star marks what is adsorbed. Each fragment is alone in its cell on a clean face, where a film that grows is crowded and rough. Energies are electronic, with no zero-point energy unless they say so. The slab is Ni56Si64, with its lowest 68 atoms held, in a cell of 1.54 nm² by 27.5 Å, with a dipole correction. Its k-mesh is 2×2 shifted for structures and 3×3 shifted for energies, which are extrapolated from a Gaussian smearing of 0.2 eV. Each energy had a search for lower electronic states. rev-vdW-DF2's also tested for a magnet, and the other methods have spin only where it found one. Wavenumbers are with the slab held still, so by the reduced mass the stretch of a bond to one of its atoms is too low, by up to about half where that atom is much the lighter. Reactants and products are each at their lowest found, and apart, from runs that aren't among those timed here. For a metal complex that any cycle doses, a whole silane, H2, O2, O3 and N2O, that is only among the forms in which it lands from the gas. Free molecules and solids were relaxed in rev-vdW-DF2 too, in cells and meshes of their own, and each method has one cutoff for them and the slab. Atoms count as bonded within 1.22 times the sum of their covalent radii plus 0.1 Å, and hollows of different stacking aren't told apart.", "search": "The learned potential PET-MAD began 18 scans and 40 guesses with the bonds half made, and refined the lowest, which it also tried at 24 other places. Another learned potential climbed from 32 copies of the lowest tops. DFT tried 3 of the lowest paths, and a lower one may exist. Moves between sites and conformers are taken to be faster than the step. One calculator jumped between all these structures, which is the likely cause of any warning on its trajectory's energy.", "known_errors": ["Against 15 barriers of small molecules on Ru, Rh, Ir and NiAl, derived from measurements (three are those of functionals that match molecular beams, one of them RPBE), the mean absolute error was 0.41 eV (46% of the mean size) in rev-vdW-DF2, 0.50 (55%) in r²SCAN+rVV10, 0.35 (39%) in optB88-vdW and 0.16 (18%) in RPBE. On average rev-vdW-DF2 put the 7 from the gas 0.56 eV (77%) too low, the 5 splittings on the surface 0.29 eV (31%) too low and the 3 recombinations 0.28 eV (22%) too high. In rev-vdW-DF2, 29 differences between them of over 0.2 eV (0.87 on average) were 58% off, and 86% had the right sign. So rev-vdW-DF2 missed our pass mark (0.2 eV and 25%, with differences under 50% off and 85% right in sign). RPBE met it. Trends between faces are barely tested. No measured case had a halogen, a precursor or a large ligand, or was on Mo or a silicide.", "A random 162 steps were searched again on PET-MAD alone, about three times as hard and from another seed. In rev-vdW-DF2 its top was over 0.1 eV lower (about 14% of a typical barrier) in 24, and that much higher in 11. Only 10 of the lower ones were converged saddles that lead to the products, and those were at most 0.5 eV lower.", "As a test of the program alone, VASP made r²SCAN+rVV10 single points on the same structures for 1099 steps of smaller fragments without spin. Its barriers differed from our DFT code's by a mean 0.004 eV (0.6% of their mean size), and by at most 0.03."], "outcome": "The top is a saddle that was converged on DFT's forces, with a negative curvature along its mode. DFT relaxations from its two sides gave the structures before and after it. Those could stop at 0.05 eV/Å, so either may be a shelf and no true minimum.", "top_above_the_reactants_eV": {"rev-vdW-DF2": 0.21, "r²SCAN+rVV10": 0.19, "optB88-vdW": 0.33, "RPBE": 0.35, "range": "0.16 eV, 59% of their mean size (0.14 eV without RPBE)"}, "top_above_the_free_molecule_eV": {"rev-vdW-DF2": -1.15, "r²SCAN+rVV10": -1.36, "optB88-vdW": -1.17, "RPBE": 1.03, "range": "2.39 eV, 203% of their mean size (0.21 eV without RPBE)", "signs": "differ, but only by RPBE's"}, "reaction_energy_eV": {"rev-vdW-DF2": -1.43, "r²SCAN+rVV10": -1.6, "optB88-vdW": -1.36, "RPBE": -1.53, "range": "0.24 eV, 16% of their mean size (0.24 eV without RPBE)", "signs": "agree"}, "rates": {"about": "By transition-state theory, at kT/h over the highest in free energy of the top and the two sides, with no tunnelling, diffusion or count of equivalent paths. Where two fragments meet, a constant is per site, and is to be multiplied by both coverages. The adsorbate's atoms vibrate harmonically on a rigid slab, with imaginary modes and those under 50 cm⁻¹ raised to that, which understates the entropy of what is loosely bound.", "°C": [200, 300, 400], "forward": {"rev-vdW-DF2_zero_point_change_to_the_top_eV": -0.06, "rev-vdW-DF2_prefactor_over_the_top_at_300_°C_per_s": "2.6e+12", "log10_rate_constant_per_s": {"rev-vdW-DF2": [10.8, 11.1, 11.3], "r²SCAN+rVV10": [11.0, 11.3, 11.5], "optB88-vdW": [9.6, 10.1, 10.5], "RPBE": [9.3, 9.9, 10.3], "range": [1.7, 1.4, 1.2], "range_without_RPBE": [1.4, 1.2, 1.0]}}, "backward": {"rev-vdW-DF2_zero_point_change_to_the_top_eV": -0.05, "rev-vdW-DF2_prefactor_over_the_top_at_300_°C_per_s": "1.7e+12", "log10_rate_constant_per_s": {"rev-vdW-DF2": [-4.7, -1.7, 0.4], "r²SCAN+rVV10": [-6.3, -3.1, -0.8], "optB88-vdW": [-5.2, -2.1, 0.0], "RPBE": [-7.3, -3.8, -1.4], "range": [2.6, 2.1, 1.8], "range_without_RPBE": [1.6, 1.4, 1.2]}}, "from_the_gas": {"about": "Of an ideal gas that is trapped at every collision, and then either leaves or takes this step, on 15 sites a nm².", "collisions_per_site_and_s_at_10_Pa": [6200.0, 5600.0, 5200.0], "log10_chance_per_collision": {"rev-vdW-DF2": [0.0, 0.0, 0.0], "r²SCAN+rVV10": [0.0, 0.0, 0.0], "optB88-vdW": [0.0, 0.0, 0.0], "RPBE": [-18.3, -16.3, -14.9], "range": [18.3, 16.3, 14.9], "range_without_RPBE": [0.0, 0.0, 0.0]}}}, "in_rev-vdW-DF2": {"apart": {"SiH3N(C(CH3)(NCH(CH3)2))(CH(CH3)2)*": "N to 1 Si", "SiH2N(C(CH3)(NCH(CH3)2))(CH(CH3)2)*": "N to 1 Si; Si to 1 Ni", "H*": "H to 1 Si"}, "along_the_path": {"before": {"eV_against_the_top_on_the_structures_mesh": -0.18, "parting_Si18–H20_Å": 1.49, "bonded": "N to 1 Si"}, "top": {"eV_against_the_top_on_the_structures_mesh": 0.0, "parting_Si18–H20_Å": 1.55, "bonded": "N to 1 Si; N to 1 Ni"}, "after": {"eV_against_the_top_on_the_structures_mesh": -0.83, "parting_Si18–H20_Å": 2.57, "bonded": "N to 1 Si; N to 1 Ni; Si to 1 Ni and 1 Si; H to 1 Si"}}, "at_the_top": {"bonds_to_the_slab_Å": {"N6–Si(s)": [1.9], "N17–Ni(s)": [2.17]}, "own_bonds_Å": {"C1–C5": 1.5, "C5–N6": 1.31, "N6–C7": 1.5, "C7–C9": 1.53, "C7–C13": 1.53, "C5–N17": 1.42, "N17–Si18": 1.88, "Si18–H19": 1.5, "Si18–H20": 1.55, "Si18–H21": 1.5, "N17–C22": 1.55, "C22–C24": 1.53, "C22–C28": 1.52}, "bader_charge_e": -0.28, "bader_charges_e": {"C1": 0.02, "C5": 0.93, "N6": -1.35, "C7": 0.28, "C9": 0.02, "C13": 0.02, "N17": -1.3, "Si18": 2.51, "C22": 0.25, "C24": 0.01, "C28": 0.02}, "work_function_eV": {"clean": 4.92, "with_it": 3.54}, "d_band_centre_of_the_bonded_atoms_when_clean_eV": -2.01, "largest_move_of_a_slab_atom_Å": 0.17, "wavenumbers_cm-1": "159i 49 55 61 81 102 106 141 146 154 174 196 203 219 231 244 261 271 298 310 337 357 372 411 421 453 478 532 554 578 672 695 753 789 803 859 878 901 910 911 932 934 948 956 995 1007 1089 1107 1115 1129 1141 1149 1204 1299 1315 1340 1344 1354 1356 1357 1373 1376 1412 1419 1422 1426 1437 1441 1445 1446 1450 1454 1513 1659 2080 2114 2851 2917 2928 2939 2940 2947 2955 2992 3002 3008 3009 3011 3012 3016 3030 3056 3106", "structure_Å": "C1 0.00 0.00 4.16; H2 -0.16 0.99 4.60; H3 -0.67 -0.72 4.62; H4 1.03 -0.31 4.39; C5 -0.16 -0.01 2.66; N6 0.31 0.95 1.90; C7 0.90 2.22 2.44; H8 1.20 2.75 1.52; C9 -0.14 3.13 3.10; H10 0.29 4.14 3.19; H11 -0.44 2.81 4.10; H12 -1.04 3.21 2.46; C13 2.18 2.02 3.25; H14 2.84 1.28 2.77; H15 2.00 1.73 4.29; H16 2.73 2.98 3.26; N17 -0.72 -1.16 2.07; Si18 0.60 -2.50 2.08; H19 1.86 -1.71 1.93; H20 0.71 -3.86 1.36; H21 0.59 -2.92 3.53; C22 -2.10 -1.57 2.63; H23 -2.60 -1.97 1.73; C24 -2.92 -0.36 3.07; H25 -2.82 0.48 2.36; H26 -2.66 0.01 4.08; H27 -3.98 -0.64 3.09; C28 -2.14 -2.71 3.64; H29 -3.20 -2.93 3.84; H30 -1.66 -2.48 4.61; H31 -1.69 -3.63 3.24; Si(s) 0.49 0.76 0.01; Ni(s) -0.74 -1.20 -0.09"}}, "notes": ["SiH3N(C(CH3)(NCH(CH3)2))(CH(CH3)2)* is taken as it lands from the gas, with no full bond from its Si to the slab. A form with one may be much lower, and may be the one in which it lands on another face.", "Whatever has over nine atoms other than H is in a wider cell than the rest. Each energy is taken against its own cell's clean slab.", "In RPBE the reactant lies above the free molecule at this structure, so that method's rates here mean little."], "run_times": ["a search for a fragment's poses with the learned potential PET-MAD (151 atoms): 1,316 s on 16 vCPUs (AMD EPYC).", "a search for a step's saddles with the learned potential PET-MAD (151 atoms): 2,513 s on 16 vCPUs (AMD EPYC).", "rev-vdW-DF2 search for a saddle and its ends in our DFT code, with the learned potential PET-MAD choosing the steps, 2 runs (151 atoms): 1,245 to 12,649 s each on 16 vCPUs (AMD EPYC, Intel Xeon).", "rev-vdW-DF2 relaxation of a slab in our DFT code (120 atoms): 55 s on 16 vCPUs (AMD EPYC).", "rev-vdW-DF2 single point on a slab in our DFT code, with a search for lower electronic states, 3 runs (120 to 151 atoms): 36 to 1,905 s each on 16 vCPUs (AMD EPYC, Intel Xeon).", "r²SCAN+rVV10 single point on a slab in our DFT code, with a search for lower electronic states, 2 runs (120 to 151 atoms): 214 to 692 s each on 16 vCPUs (AMD EPYC, Intel Xeon).", "optB88-vdW single point on a slab in our DFT code, with a search for lower electronic states, 2 runs (120 to 151 atoms): 69 to 198 s each on 16 vCPUs (AMD EPYC, Intel Xeon).", "RPBE single point on a slab in our DFT code, with a search for lower electronic states, 2 runs (120 to 151 atoms): 54 to 108 s each on 16 vCPUs (AMD EPYC, Intel Xeon).", "searches for saddles and their ends with a learned potential, and not DFT (151 atoms): 34 s on one shared H100.", "rev-vdW-DF2 force constants of an adsorbate by finite differences in our DFT code, 6 runs (151 atoms): 1,021 to 3,318 s each on 16 vCPUs (AMD EPYC, Intel Xeon)."]}